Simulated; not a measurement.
{"formula": "Y3Mg3AuAl2", "space_group": "P-62m", "property": "optical response and colour of a metal", "method": {"name": "r²SCAN", "program": "dft", "known_error": "In our tests on 21 metals, its reflectance near 633 nm missed the measured one by 4 percentage points in the median, but by 19 to 28 in copper, TiN and AuAl₂, and in an earlier test by 38 in VN."}, "notes": ["The spectrum is that of independent particles, without local fields or spin–orbit coupling. The free electrons' damping isn't calculated, but taken as 0.1 eV. The transitions between bands are smeared by 0.1 eV, and their lifetimes, which would smooth peaks and dips, are left out.", "A reflectance is a flat surface's at normal incidence, and the colour is that of its mirror reflection in daylight. They and ε are means over polarisations. The film is free-standing and has that mean ε, and the sunlight is AM1.5G. The sphere is far smaller than the wavelength, and a value for a range is a mean over photon energy.", "The lowest plasmon is taken as the first energy at which ε₁ rises through zero with an ε₂ under 2, or under 5 if that zero is sharp. The strongest peak of energy loss can lie far higher. Over 8 eV ε₁ often grazes zero, so the plasmon can be many eV wide, and another zero could have counted. Its energy hasn't been tested against measurement."], "values": {"unscreened_plasma_energy_of_free_electrons_eV": 3.02, "least_unscreened_plasma_energy_over_polarisations_eV": 1.88, "polarisation_of_plasmon_and_onset": "along c", "lowest_plasmon_eV": 12.18, "interband_onset_eV": null, "reflectance_percent": {"450 nm": 53, "550 nm": 65, "633 nm": 63, "650 nm": 63}, "permittivity_at_633_nm": {"ε1": -8.4, "ε2": 22}, "interband_ε2": {"0.5 eV": 58, "0.75 eV": 45, "1 eV": 36, "1.25 eV": 28, "1.5 eV": 30, "2 eV": 21, "3 eV": 8.5, "5 eV": 7.0}, "plasmonic_quality_−ε1/ε2_at_633_nm": 0.38, "colour_CIELAB": {"L*": 84, "a*": -4, "b*": 8, "C*": 9}, "sunlight_absorbed_by_an_opaque_piece_percent": 39, "daylight_through_a_10_nm_film_percent": 26, "width_of_hyperbolic_range_eV": 0.0, "absorption_of_a_small_sphere_in_water_um2_per_um3": {"400 to 700 nm": 22, "700 to 1350 nm": 5.1}, "mean_interband_ε2_from_800_to_2500_nm": 39}, "structure": {"cell": {"a": 7.423, "c": 4.395}, "sites": [["Y", "3f", 0.4137, 0, 0], ["Mg", "3g", 0.7595, 0, 0.5], ["Au", "1a", 0, 0, 0], ["Al", "2d", "1/3", "2/3", 0.5]], "relaxed_in": "r²SCAN", "starting_structure": "a calculated one from the Open Quantum Materials Database"}, "ground_state": {"method": "r²SCAN", "program": "dft", "energy_above_hull_meV_per_atom": 0, "magnetic_order": "none"}, "notes_on_the_results": {"notes": ["The free electrons' plasma energy is 3.02 eV (1.9 across c and 4.5 along c). The plasmon is given for light polarised along c, where the crystal conducts best. That polarisation's ε₁ first rises through zero at 1.63 eV, but with an ε₂ of 16 that is too damped to count as a plasmon. The lowest zero that is sharp, or has little loss, is the plasmon at 12.18 eV.", "Up to 8 eV, the mean ε₂ of the transitions between bands has a local peak of 8.0 at 4.6 eV. For light polarised along c, the ε₂ of the transitions between bands is already over 1 at 0.3 eV, the lowest energy that is looked at, so no onset is given. A clear window, in which it stays under 1 just above the plasmon, is looked for only where the plasmon lies under 5 eV.", "At 633 nm, depending on the polarisation, it reflects 66% across c and 57% along c, a contrast of 9 points.", "Between 0.5 and 5 eV, a small sphere of it in water absorbs with its most prominent peak at 3.54 eV, where its cross-section for each volume is 63 μm² per μm³ and ε is −2.9 + 4.7i for the polarisation that absorbs most. The sphere's plasmon needs ε₁ near −3.5 and a small ε₂.", "From 0.79 eV to 1.53 eV, ε₁ is negative for one polarisation and positive for another, and that is the widest of several such stretches. But to count as hyperbolic it has to be larger in size than ε₂ in both, and no such range is 0.05 eV wide. Within that stretch it comes nearest at 1.32 eV, where ε is 5.7 + 34i across c and −7.4 + 17i along c."]}, "run_times": {"this_property": ["r²SCAN single point with independent-particle optics (9 atoms, 360 k-points, 74 empty bands): 12 min on 4 vCPUs (AMD EPYC)."]}}